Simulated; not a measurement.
{"formula": "CaGa2Sb2", "space_group": "R-3m", "property": "plasma frequency and Fermi velocity", "method": {"name": "r²SCAN+rVV10", "program": "The DFT code and BoltzTraP2 26.3.1", "known_error": "In our tests on 28 metals, its plasma frequencies missed the measured ones by 13% in the median and were mostly too high, most of all in the magnets Fe and FeSn, at 1.7 and 2.6 times the measured."}, "notes": ["BoltzTraP2 interpolated the bands from 438 irreducible k-points. The sums over the Fermi surface are at 300 K, without spin–orbit coupling. The plasma frequency is Drude's, unscreened. All electrons are taken to have one mean free path λ, which isn't calculated. Correlations that make electrons heavier are left out."], "caution": "Some of these results are doubtful; see the notes after them.", "values": {"plasma_frequency_eV": 1.04, "rms_fermi_velocity_1e5_m_per_s": 5.49, "resistivity_times_mean_free_path_1e-16_ohm_m2": 256, "lowest_plasma_frequency_eV": 0.93, "highest_plasma_frequency_eV": 1.23, "resistivity_times_mean_free_path_along_best_axis_1e-16_ohm_m2": 198, "resistivity_times_mean_free_path_along_worst_axis_1e-16_ohm_m2": 299}, "structure": {"cell": {"a": 4.283, "c": 25.966}, "sites": [["Ca", "3a", 0, 0, 0], ["Ga", "6c", 0, 0, 0.4533], ["Sb", "6c", 0, 0, 0.2545]], "relaxed_in": "r²SCAN+rVV10", "starting_structure": "a calculated one, made by putting other elements into a structure from the Materials Project or the Crystallography Open Database and relaxing it with the learned potential PET-OMat"}, "ground_state": {"method": "r²SCAN+rVV10", "program": "dft", "energy_above_hull_meV_per_atom": 14, "magnetic_order": "none"}, "notes_on_the_results": {"notes": ["The plasma frequency is 0.93 eV in the ab plane and 1.23 along c, with a root mean square of 1.04. On their own k-mesh, these sums have 0.038 states per eV and atom at the Fermi level.", "The resistivity times λ is 299 × 10⁻¹⁶ Ω m² in the ab plane and 198 along c, with a harmonic mean of 256.", "In this method it has few carriers, whose number rests on a slight overlap of the bands, so these figures are only rough."]}, "run_times": {"this_property": ["r²SCAN+rVV10 single point with band energies, 2 runs (5 atoms, 392 k-points): 19 s (bands at 66 k-points) and 19 s (bands at 169 k-points) on 4 vCPUs (AMD EPYC).", "r²SCAN+rVV10 single point with band energies, 3 runs (5 atoms, 392 k-points): from 7 s to 9 s (both of those: bands at 320 k-points) on 16 vCPUs (AMD EPYC), summing to 24 s.", "BoltzTraP2, band interpolation and Boltzmann transport, 3 runs (5 atoms, 2 bands): from 3 s (66 irreducible k-points) to 4 s (169 irreducible k-points) on 4 vCPUs (AMD EPYC), summing to 10 s.", "Together these used 9.6 vCPU-minutes."]}}